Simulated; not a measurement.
{"property": "core-level binding energies and their shifts (XPS)", "surface": "α-cristobalite SiO₂(101) with 4.9 single silanols per nm²", "species": "What this step leaves on the surface.", "step": "Ligand's removal by a hydrogen atom, on α-cristobalite SiO₂(101) with 4.9 single silanols per nm²: first Mo(NtBu)₂(NMe₂)₂ binds at O–H and loses NMe₂ as HNMe₂; and in this step an H atom takes the grafted group's NMe₂, as HNMe₂", "equation": "O–Mo(NtBu)₂(NMe₂)* + H → O–Mo(NtBu)₂* + HNMe₂", "notation": "A star marks what is bound to the surface. The atoms before a grafted atom count the surface's hydrogens that its ligands have taken, and it may be bonded to more. NtBu is tert-butylimido and NMe₂ is dimethylamido.", "molecules": ["Mo(NtBu)₂(NMe₂)₂, bis(tert-butylimido)bis(dimethylamido)molybdenum", "H, hydrogen atom", "HNMe₂, dimethylamine"], "structure_from": "r²SCAN+rVV10 in our DFT code relaxed it, after a search with a learned potential. In that functional the step's energy is -0.67 eV, where a negative one is downhill. That doesn't show that the step occurs, and the product may have lower forms.", "series": ["Core levels after a step on α-cristobalite SiO₂(101) with 4.9 single silanols per nm²: first M(NtBu)₂(NMe₂)₂ binds at O–H and loses NMe₂ as HNMe₂; and in this step an H atom takes the grafted group's NMe₂, as HNMe₂, changing the central atom M"], "slab": "The slab was cut from the bulk crystal, with two sheets of tetrahedra. Its lowest layers are held at the bulk's places, and their cut bonds are capped with H. Its top was annealed with the learned potential PET-MAD-S 1.6, and r²SCAN+rVV10 then chose among several forms. Here its cell has 64 O, 32 Si, 33 H, Mo, 8 C and 2 N in all, on 1.63 nm², which makes 0.61 of the added species per nm².", "definition": "A binding energy is the energy that takes one electron out of that atom's core shell, with the other electrons relaxed and the nuclei held, as in the main line of an X-ray photoelectron spectrum (XPS). It counts from the clean face's vacuum level, with the substrate's own lines held where they are on the clean face, as spectra are aligned in practice. A measured spectrum counts from the sample's Fermi level, and so lies several eV lower, so it's the distances between the lines here, the substrate's included, that compare with one. A shift is this line less the other, so that a positive one is a higher binding energy. Its initial-state part is the change in the depth of the shell's Kohn–Sham level without a hole, and its final-state part is the rest, which is negative where the hole is better screened. Satellites, multiplets and vibrations are left out.", "method": "Plane-wave PAW DFT in VASP 6.6.1, in r²SCAN, HSE06 and PBEsol, all on that one structure, with a cutoff of 450 eV, real-space projectors, Gaussian smearing of 0.05 eV, the Γ point, and the Coulomb kernel cut off across the vacuum. The PAW files are O, Si_GW, H, Mo_sv, C and N_GW. Each energy is the difference of two self-consistent total energies, with and without the hole (ΔSCF). The hole is spherical and has no spin, and the rest of the core is frozen. The runs are spin-polarised, with the total moment held at 1 μB. The electron leaves the slab. Our own classical correction turns the thin slab, with a hole in every cell, into a thick solid with one hole. It treats the hole as a charge in a layered dielectric (after Komsa and Pasquarello, Phys. Rev. Lett. 110, 095505, 2013), whose permittivity is the slab's own answer to a field in r²SCAN. With a hole the bands' fillings are held, with few or no empty bands, so VASP's warnings of too few bands and of their order are expected. The energy is minimised until a step gains under 3 meV, or for at most 21 steps (twice, if those still gain over 30), in PBEsol from the ground state's orbitals, and then in each other functional from the last one's. That aims at the state which grows out of the ground state, though where the hole pulls an empty level down, electrons can drift into it. Charges are Bader's, from critic2, and count the hole's own. They're only a rough guide to a shift, since a hole makes its atom's basin swell, and the border between two atoms of one element moves easily. So a species' gain of Bader electrons overstates what the hole draws from the slab, most of all where its atom is bonded to the surface. A bond here is a distance within about 0.4 Å of the sum of two covalent radii.", "scale": "", "known_errors": "Our lab check was on OH, water and small molecules on oxides, half of them on TiO₂. r²SCAN missed 14 measured shifts between two lines of one element in one sample by 0.30 eV on average, or 11% of their mean size (HSE06 by 0.31 eV and PBEsol by 0.29 eV), and by 1.1 at most, and had the right sign in 14 of the 14 of 0.2 eV or more. It missed 4 distances between lines of unlike elements by 0.34 eV on average, or 0.16% (HSE06 by 0.26 eV and PBEsol by 0.53 eV), and by 0.5 at most. That met our own marks. It had no case like this one, with such a species on this sort of substrate, so these values' errors may be larger. A transition metal's own line in a compound is less sure: r²SCAN missed 6 measured shifts of Ti, Cr, Fe and Co between gases by 0.45 eV on average, or 18% (HSE06 by 0.30 eV). The scale of Mo is set in a metallic crystal, and carries over to other materials less well. On such scales r²SCAN's binding energies of gases were off from measurements by -0.1 to +0.1 eV for Sn, -1.2 to -0.3 eV for Ti, -1.1 to -0.3 eV for Cr, +0.3 to +0.4 eV for Fe and +0.2 to +0.9 eV for Co (at most 0.3%), and no other element was tested. A distance between such a line and another element's has that error too, and shifts between like compounds should be surer. On the molecules by which we chose the PAW files, r²SCAN's shifts differed on average from those of all-electron PySCF, whose whole core relaxes, by 0.17 eV for Mo (3%; 4 molecules; 0.04 eV in the final-state part alone), 0.04 eV for N (1%; 8 molecules; 0.02 eV in the final-state part alone), 0.05 eV for C (1%; 10 molecules; 0.03 eV in the final-state part alone), 0.03 eV for O (2%; 8 molecules; 0.05 eV in the final-state part alone) and 0.18 eV for Si (7%; 6 molecules; 0.11 eV in the final-state part alone). In tests on a few insulators and semiconductors, a line moved by 0.03 eV on average and 0.16 at most with the holes twice as far apart, at the same coverage (21 holes, in PBEsol); by 0.03 eV on average and 0.10 at most with a thicker slab (9 holes, in PBEsol); by 0.01 eV on average and 0.08 at most with a finer k-mesh (15 holes, in PBEsol); by 0.03 eV on average and 0.13 at most with a cutoff of 600 eV and exact projectors (9 holes, in r²SCAN). Between our thin slabs of one compound, the distance of the substrate's own lines from each other varies by up to about 0.4 eV (0.7 in SrTiO₃). No shift of a surface species from a free molecule was checked against measurements, and such a one also has the error of the face's vacuum level. The lines are for this coverage, and include the field of the species in the other cells. In three PBEsol tests outside metals, a quarter of the coverage moved a line by 0.14 to 0.37 eV, or 14 to 27% of the species' change to the vacuum level. A line also depends on its structure: bonds 0.02 Å shorter moved one molecule's Hf 4f by 0.22 eV.", "substrate": {"about": "Its own lines are of a hole on one atom near the clean slab's middle, which is only 4 Å under its outermost atoms, moved by their initial-state shifts to the mean of that element's atoms there.", "binding_energy_eV": {"Si 2p3/2": {"r²SCAN": 108.64, "HSE06": 108.69, "PBEsol": 108.4}, "O 1s": {"r²SCAN": 537.97, "HSE06": 537.95, "PBEsol": 537.94}}, "electronic_permittivity_in_the_slab's_middle_in_r²SCAN": 2.2, "change_of_the_vacuum_level_from_the_clean_face's_in_r²SCAN_eV": -0.45}, "lines": [{"line": "Mo 3d5/2", "atom": "Mo1", "which_is": "Mo in C8H18MoN2, bonded to 2 N, and to O of the surface", "atoms_like_it_with_itself": 1, "bond_lengths_ang": {"N": [1.73, 1.78], "surface O": [1.95]}, "height_over_the_clean_face's_outermost_heavy_atom_ang": 1.3, "doubt": "The atom has a moment, so its measured line is split by the hole's spin, and this is only about the mean of those parts.", "binding_energy_eV": {"r²SCAN": 235.72, "HSE06": 236.18, "PBEsol": 235.41}, "shifts": [{"from": "free Mo(NtBu)2(NMe2)2's Mo bonded to 4 N", "eV": {"r²SCAN": 0.54, "HSE06": 0.42, "PBEsol": 0.57}, "initial-state_part_in_r²SCAN_eV": 0.89, "final-state_part_in_r²SCAN_eV": -0.35}], "in_r²SCAN": {"bader_charge_without_and_with_the_hole_e": [1.97, 1.79], "species'_gain_of_bader_electrons_with_the_hole": 0.27, "moment_without_and_with_the_hole_muB": [0.84, 0.91], "correction_for_the_hole's_images_already_included_eV": 2.28}}, {"line": "N 1s", "atom": "N2", "which_is": "N in C8H18MoN2, bonded to C and Mo", "atoms_like_it_with_itself": 2, "bond_lengths_ang": {"C": [1.45], "Mo": [1.78]}, "hydrogen_bonds": ["accepted from O, 1.80 Å from the H"], "height_over_the_clean_face's_outermost_heavy_atom_ang": 1.7, "binding_energy_eV": {"r²SCAN": 402.83, "HSE06": 402.93, "PBEsol": 403.05}, "shifts": [{"from": "free Mo(NtBu)2(NMe2)2's N bonded to C and Mo", "eV": {"r²SCAN": 0.76, "HSE06": 0.74, "PBEsol": 0.77}, "initial-state_part_in_r²SCAN_eV": 1.08, "final-state_part_in_r²SCAN_eV": -0.32}], "in_r²SCAN": {"bader_charge_without_and_with_the_hole_e": [-1.16, -1.07], "species'_gain_of_bader_electrons_with_the_hole": 0.22, "range_of_the_like_atoms'_initial-state_shifts_from_this_one_eV": [0.0, 0.09], "correction_for_the_hole's_images_already_included_eV": 2.25}}, {"line": "C 1s", "atom": "C3", "which_is": "C in C8H18MoN2, bonded to N and 3 C", "atoms_like_it_with_itself": 2, "bond_lengths_ang": {"N": [1.45], "C": [1.53, 1.53, 1.54]}, "height_over_the_clean_face's_outermost_heavy_atom_ang": 2.5, "binding_energy_eV": {"r²SCAN": 291.13, "HSE06": 291.22, "PBEsol": 291.23}, "shifts": [{"from": "free Mo(NtBu)2(NMe2)2's C bonded to N and 3 C", "eV": {"r²SCAN": 0.13, "HSE06": 0.12, "PBEsol": 0.12}, "initial-state_part_in_r²SCAN_eV": 0.57, "final-state_part_in_r²SCAN_eV": -0.44}], "in_r²SCAN": {"bader_charge_without_and_with_the_hole_e": [0.46, -0.69], "species'_gain_of_bader_electrons_with_the_hole": 0.12, "range_of_the_like_atoms'_initial-state_shifts_from_this_one_eV": [0.0, 0.16], "correction_for_the_hole's_images_already_included_eV": 2.31}}, {"line": "C 1s", "atom": "C4", "which_is": "C in C8H18MoN2, bonded to 3 H and C", "atoms_like_it_with_itself": 6, "bond_lengths_ang": {"H": [1.09, 1.09, 1.09], "C": [1.53]}, "height_over_the_clean_face's_outermost_heavy_atom_ang": 3.0, "binding_energy_eV": {"r²SCAN": 290.03, "HSE06": 290.07, "PBEsol": 290.05}, "shifts": [{"from": "free Mo(NtBu)2(NMe2)2's C bonded to 3 H and C", "eV": {"r²SCAN": 0.15, "HSE06": 0.15, "PBEsol": 0.14}, "initial-state_part_in_r²SCAN_eV": 0.5, "final-state_part_in_r²SCAN_eV": -0.35}], "in_r²SCAN": {"bader_charge_without_and_with_the_hole_e": [0.0, -1.1], "species'_gain_of_bader_electrons_with_the_hole": 0.09, "range_of_the_like_atoms'_initial-state_shifts_from_this_one_eV": [-0.07, 0.21], "correction_for_the_hole's_images_already_included_eV": 2.34}}, {"line": "O 1s", "atom": "O5", "which_is": "surface O bonded to Si, and to Mo of the species", "atoms_like_it_with_itself": 1, "bond_lengths_ang": {"Si": [1.6], "species Mo": [1.95]}, "height_over_the_clean_face's_outermost_heavy_atom_ang": -0.3, "binding_energy_eV": {"r²SCAN": 536.52, "HSE06": 536.52, "PBEsol": 536.58}, "shifts": [{"from": "the substrate's own line", "eV": {"r²SCAN": -1.45, "HSE06": -1.43, "PBEsol": -1.36}, "initial-state_part_in_r²SCAN_eV": -0.5, "final-state_part_in_r²SCAN_eV": -0.95}], "in_r²SCAN": {"bader_charge_without_and_with_the_hole_e": [-1.45, -0.85], "correction_for_the_hole's_images_already_included_eV": 2.14}}], "agreement_of_the_functionals": {"shifts_whose_sign_they_agree_on": 5, "shifts_whose_sign_they_disagree_on": 0, "their_mean_span": "0.06 eV, or 10% of the shifts' mean size"}, "clean_face's_top_atoms'_binding_energies_in_r²SCAN_eV": ["O bonded to H and Si, 0.3 Å deep: 538.52", "O bonded to 2 Si, 1.3 Å deep: 538.13", "O bonded to 2 Si, 1.9 Å deep: 538.04", "O bonded to 2 Si, 2.9 Å deep: 537.98"], "structure": {"about": "In Å, with z along the outward normal. The atoms with lines are numbered, and the rest of the species and the slab's nearest atoms follow.", "cell_ang": [[12.857, 0.0, 0.0], [-2.052, 12.692, 0.0], [0.0, 0.0, 24.0]], "atoms": ["Mo1 0.00 0.00 0.00", "N2 0.32 1.71 0.38", "C3 1.06 2.69 1.15", "C4 0.77 -3.45 1.63", "O5 -0.96 -0.47 -1.63", "C 2.08 3.33 0.21", "C 0.07 3.75 1.66", "C 1.76 2.03 2.34", "H 2.64 4.11 0.74", "H 1.59 3.78 -0.65", "H 2.79 2.58 -0.15", "H -0.70 3.28 2.28", "H 0.60 4.49 2.26", "H -0.42 4.26 0.83", "H 2.45 1.26 1.98", "H 1.04 1.56 3.00", "H 2.33 2.77 2.90", "C 1.00 -1.74 3.46", "C 1.32 -2.07 2.00", "C 2.83 -2.03 1.77", "N 0.71 -1.08 1.16", "H 1.41 -0.77 3.73", "H -0.08 -1.71 3.61", "H 1.43 -2.49 4.12", "H 3.07 -2.29 0.73", "H 3.23 -1.03 1.97", "H 3.33 -2.75 2.42", "H -0.31 -3.48 1.77", "H 1.22 -4.22 2.26", "H 0.99 -3.68 0.58", "Si -1.17 -1.09 -3.09", "H -0.78 2.58 -0.75", "H 2.64 -1.15 -1.29", "H 3.75 -3.58 -1.35", "O -0.65 -0.01 -4.19", "O 0.19 4.76 -2.64", "O -1.45 3.10 -1.28", "O -0.33 -2.46 -3.24", "O -2.71 -1.51 -3.39", "O 2.83 -3.54 -1.66", "O 2.39 -0.22 -1.35", "O 3.93 1.54 -2.66", "O 2.71 4.90 -3.32", "O 1.34 1.40 -3.09", "Si 2.66 0.54 -2.77", "Si 0.15 1.39 -4.20", "Si -1.08 3.75 -2.71", "Si 1.25 5.51 -3.60", "O 4.51 5.96 -1.64"]}, "run_times": ["the ground state of a slab in VASP, in PBEsol and then r²SCAN and then HSE06, with its answer to a field (140 atoms): 4,515 s on 16 vCPUs (AMD EPYC).", "a core hole of a slab in VASP, in PBEsol and then r²SCAN and then HSE06, 5 runs (140 atoms): 1,383 to 2,344 s each on 16 vCPUs (AMD EPYC, Intel Xeon)."]}